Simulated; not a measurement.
{"formula": "UB2C", "space_group": "Pmma", "property": "relaxed structure and formation energy", "method": {"name": "r²SCAN", "program": "dft", "known_error": "On compounds of Pa to Cm in our tests, with or without rVV10, it missed over 50 measured formation enthalpies by 0.07 to 0.08 eV per atom and 147 volumes by 2.2% on average."}, "notes": ["A learned potential took the relaxation's first steps, and DFT finished it. No distortion of lower symmetry was looked for, except any that an order of spins or orbitals brings, so the crystal may be unstable against one.", "The values with spin–orbit coupling rest on a further run, with no atom moved and the spins started along c. All the others leave it out. With Pa to Cm we haven't tested the coupling's effect on the formation energy, which can differ much between functionals.", "The hull is built from a list of measured and predicted phases of these elements, in the same method. Most of those were relaxed by a learned potential and then loosely by DFT, which in a few left the potential's cell as it was.", "In our tests the cohesive energies of Th to Cm missed by up to 1 eV per atom.", "The states at the Fermi level are averaged over about 0.1 eV.", "A partly filled 5f shell has several states in r²SCAN, and a calculation can end in one that is up to 0.1 eV per atom above the lowest, with another gap and another ranking of the magnetic orders. In our tests, r²SCAN's volumes for metals with moments on uranium ran from 4% too small to 7% too large. In our tests against measurement, r²SCAN bound uranium's carbides too weakly, by 0.05 to 0.3 eV per atom, and most where they have least carbon.", "The moments on uranium are the spins alone, without the orbital moment, which opposes the spin and is usually as large or larger. The real moments on uranium, and their order, may be quite different, and in many such metals they vanish.", "Uranium has no stable isotope, so this crystal is radioactive.", "DFT can miss strong correlation in the 5f bands of uranium, so the real states at the Fermi level may be quite different.", "r²SCAN can give a metal moments that are too large, or that the real one lacks, and can choose the wrong order."], "values": {"formation_energy_eV_per_atom": -0.494, "energy_above_hull_meV_per_atom": 1, "cohesive_energy_eV_per_atom": 6.86, "band_gap_eV": 0.0, "states_at_fermi_level_per_eV_per_atom": 0.43, "unenhanced_sommerfeld_coefficient_mJ_per_K2_per_mol_of_atoms": 1.01, "density_g_per_cm3": 10.21, "volume_Å3_per_atom": 11.05, "magnetic_order": "antiferromagnetic", "kind_of_order_is_decided_in_this_method": true, "net_moment_μB_per_formula_unit": 0.0, "formation_energy_with_spin_orbit_eV_per_atom": -0.516, "band_gap_with_spin_orbit_eV": 0.0, "states_at_fermi_level_with_spin_orbit_per_eV_per_atom": 0.53, "dimensions_of_bonding": 3, "is_polar": false, "nearest_neighbours_Å": {"B–C": 1.51, "U–C": 2.48}, "neighbours": {"U": "4 C at 2.48 Å, 12 B (4 at 2.74, 4 at 2.80 and 4 at 3.01 Å) and 4 U (2 at 3.49 and 2 at 3.53 Å)", "B": "1 C at 1.51 Å, 2 B at 1.79 and 1.86 Å and 4 U (2 at 2.74 and 2 at 2.80 Å)", "C": "2 B at 1.51 Å (180° apart) and 4 U at 2.48 Å"}, "lowest_mixture_of_other_formulas": [{"formula": "UBC", "space_group": "Cmcm", "share_of_atoms": 0.5, "formation_energy_eV_per_atom": -0.522, "structure_is_from": "the Materials Project"}, {"formula": "UB4", "space_group": "P4/mbm", "share_of_atoms": 0.417, "formation_energy_eV_per_atom": -0.564, "structure_is_from": "the Materials Project"}, {"formula": "C", "share_of_atoms": 0.083}], "energy_above_that_mixture_meV_per_atom": 1}, "measured": ["Measurements find no magnetic order, down to 4.2 K, by magnetic susceptibility (from a paper on the web site osti.gov).", "Measured on UB2C (β, rhombohedral, R-3m): Sommerfeld coefficient 8.75 mJ/(K²·mol of atoms) (polycrystal, C/T at 1.12 K, not extrapolated; about 10% UBC impurity, PPMS calorimetry).", "Measured on UB2C (β, rhombohedral, R-3m): band gap 0 eV (a metal, no gap)."], "structure": {"cell": {"a": 6.069, "b": 3.527, "c": 4.13}, "sites": [["U", "2e", 0.25, 0, 0.2076], ["B", "4j", 0.0968, 0.5, 0.663], ["C", "2b", 0, 0.5, 0]], "relaxed_in": "r²SCAN", "before_relaxation": {"source": "a calculated one from the Materials Project", "space_group": "Pmma", "cell": {"a": 6.011, "b": 3.506, "c": 4.102}, "sites": [["U", "2e", 0.25, 0, 0.1977], ["B", "4j", 0.0985, 0.5, 0.6594], ["C", "2b", 0, 0.5, 0]]}}, "notes_on_the_results": {"notes": ["The formation energy is relative to α-U, α-rhombohedral B and graphite.", "Another structure of this formula, one from the Materials Project in space group R-3m, lies 1 meV per atom below the crystal, which counts as a tie, and its volume is about 2% larger.", "The relaxed crystal is itself among the listed phases, one from the Materials Project, and the Materials Project or the COD lists a sample in its space group."]}, "run_times": {"relaxation_and_ground_state": ["r²SCAN single point, 9 runs: from 7 s (8 atoms, 336 k-points, light settings) to 35 s (8 atoms, 336 k-points, spin-polarised, light settings) on 4 vCPUs (AMD EPYC), summing to 3.8 min.", "r²SCAN single point, 11 runs (spin-polarised): from 10 s (16 atoms, 200 k-points, light settings) to 38 s (8 atoms, 972 k-points) on 16 vCPUs (AMD EPYC), summing to 3.8 min.", "r²SCAN relaxation, 4 runs (spin-polarised): from 65 s (16 atoms, 224 k-points, 7 steps) to 97 s (8 atoms, 432 k-points, 5 steps) on 16 vCPUs (AMD EPYC), summing to 5.0 min.", "r²SCAN single point with band energies (8 atoms, 972 k-points, bands at 408 k-points, spin-polarised): 55 s on 16 vCPUs (AMD EPYC).", "r²SCAN single point with density of states (8 atoms, 192 k-points, 1,536-point k-mesh for the density of states, spin-polarised): 31 s on 16 vCPUs (AMD EPYC).", "r²SCAN+SOC single point with density of states (8 atoms, 192 k-points, 1,536-point k-mesh for the density of states): 99 s on 16 vCPUs (AMD EPYC).", "Together these used 3.4 vCPU-hours."]}}